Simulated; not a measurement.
{"formula": "YCo2Sn2", "space_group": "P2_1/m", "property": "core-level shift in X-ray photoemission", "of": {"line": "Co 2p", "reference": "CoTe₂, in space group 164"}, "method": {"name": "r²SCAN without spin–orbit coupling, with a core electron lifted to the Fermi level on one atom in a supercell of 40 atoms, and the valence electrons relaxed (ΔSCF). Our own script subtracts the reference crystal's result", "program": "VASP 6.6.1", "known_error": "Our only tests on magnets were ten lines of Fe, Co, Ni, NiO, Co₃Sn₂S₂, CuBi₂O₄ and VN (to which r²SCAN gives moments), of which divalent Cu's lay 1.5 eV below the measured one, and the others from 0.7 below to 0.4 above, while in ionic oxides without moments most lines were about 1 eV too high."}, "notes": ["A positive shift is a higher binding energy than the reference's. The initial-state part is from the level's depth in the ground state, and the screening part is positive where the hole is screened less well than in the reference. Satellites, vibrations and surfaces are left out.", "The level's depth is from the crystal's own cell, and the screening part from two runs of the supercell with the same settings, with the hole and without. There the hole's atom is a species of its own, and the others may have softer PAW files.", "The reference was calculated at its structure as relaxed in r²SCAN+rVV10.", "The remaining notes are on the crystal's structure and ground state.", "r²SCAN puts the magnetic metals Cr, Fe and Co too low in energy beside many of their compounds, so one that has been made can seem unstable, most of all where that element is among its competing phases.", "r²SCAN can give a metal moments that are too large, or that the real one lacks, and can choose the wrong order."], "caution": "Some of these results are doubtful; see the notes after them.", "structure": {"cell": {"a": 4.4, "b": 4.391, "c": 10.025, "beta": 92.55}, "sites": [["Y", "2e", 0.2424, 0.25, 0.2649], ["Co", "2e", 0.2279, 0.25, 0.8732], ["Co", "2e", 0.7269, 0.25, 0.4999], ["Sn", "2e", 0.2441, 0.25, 0.6285], ["Sn", "2e", 0.744, 0.25, 0.0001]], "relaxed_in": "r²SCAN", "starting_structure": "a guess, made by putting other elements into a known structure and scaling its cell"}, "values": {"binding_energy_shift_eV": null, "counted_from": "the Fermi level", "reference_counted_from": "the Fermi level"}, "ground_state": {"method": "r²SCAN", "program": "our DFT code", "energy_above_hull_meV_per_atom": 179, "magnetic_order": "antiferromagnetic"}, "notes_on_the_results": {"notes": ["Without any hole, VASP's electrons ended with other moments or a much narrower gap, and so not in the crystal's own state. These numbers are that other state's, and aren't counted as this crystal's values.", "These are the figures that aren't counted. Co1: 777.41 eV, which is 0.65 lower than in CoTe₂: −0.28 from the level's depth in the ground state, and −0.36 from the screening of the hole. Co2: 778.00 eV, which is 0.06 lower than in CoTe₂: +0.23 from the level's depth in the ground state, and −0.30 from the screening of the hole. Their mean over the atoms is 777.70 eV, which is 0.36 lower than in CoTe₂: −0.02 from the level's depth in the ground state, and −0.33 from the screening of the hole.", "The spins were started in the crystal's antiferromagnetic order. The reference, CoTe₂, is calculated with no moments allowed, so any shift includes what the moments themselves do. The calculated moment on Co, if it is real, would split the line into a multiplet. That is left out, since the level is averaged over both spins, so a spectrum's tallest peak may lie elsewhere. The hole changes its atom's valence moment from 0.8 to 0.0 μB at Co1. A real line then has satellites, and this is the energy of its best screened part.", "The remaining notes are on the crystal's structure and ground state.", "The crystal's relaxation began in space group P4/nmm with 10 atoms in the primitive cell, and didn't keep that symmetry."]}, "run_times": {"this_property": ["VASP, r²SCAN ground state with its core levels, 2 runs: 1.9 min (3 atoms, 3,600 k-points) and 88 min (20 atoms, 240 k-points, spin-polarised) on 16 vCPUs (AMD EPYC).", "VASP, r²SCAN ΔSCF core-level binding energy from a ground state and a core-hole run, 3 runs: from 18 min (54 atoms, 25 k-points) to 40 min (40 atoms, 36 k-points, spin-polarised) on 16 vCPUs, summing to 97 min.", "Together these used 50 vCPU-hours.", "Its runs, timed or not, include those on its reference."]}}